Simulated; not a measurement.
{"conductor": "Mo (bcc)", "boundary": "Σ3 (111)[1-10] symmetric tilt boundary", "disorientation_deg": 60.0, "guest": "Mg", "series": ["The resistance that guests add to the Σ3 (111)[1-10] symmetric tilt boundary of Mo (bcc)", "The resistance that Mg adds to conductors' grain boundaries"], "method": "Landauer transmission at zero bias between two semi-infinite perfect crystals, from plane-wave PAW DFT in our DFT code, in r²SCAN, PBEsol and LAK (the meta-GGA of Lebeda, Aschebrock and Kümmel), all on one structure. The junction's potential comes from a slab of 53 atoms, with about 15 Å or more of each crystal, k-points that span 38 Å or more, a Gaussian smearing of 0.1 eV and no search for lower electronic states. Each crystal's potential comes from a bulk run of its own. The plane waves fade out smoothly around 450 eV in r²SCAN, 300 eV in PBEsol and 570 eV in LAK. The conductance per area, G, is averaged over the electrons' energies at 300 K, with the atoms at rest, and is summed over 1,698 inequivalent k-points in r²SCAN, which the program refined. With G₁ and G₂ the perfect crystals' ballistic conductances, the specific resistance is 1/G − (1/G₁ + 1/G₂)/2, a formula that takes the arriving electrons' directions to be randomised. 1 fΩ m² is 10⁻¹⁵ Ω m². Those sizes and methods are of the cell with 5.82 guests per nm². The clean boundary has the same cutoffs, in its own repeat.", "structure_found_by": "The clean boundary is flat, ordered and at 0 K. 2,861 trials on interatomic potentials, ranked by the learned potential PET-MAD, proposed its forms. r²SCAN relaxed the best in a periodic bicrystal, whose boundaries are about 14 Å apart, and this is the lowest that ended soundly, or the simplest that ties with it. It was then set between two perfect crystals at r²SCAN's lattice, which were held at the offset of that bicrystal's grains, and r²SCAN relaxed the 19 Å between them again, in a slab with about 7 Å or more of each. At 1.45 guests per nm², a learned potential proposed the guest's sites, r²SCAN relaxed 7 of them, and the lowest sound one was taken. Each denser cell starts from that site in a smaller repeat, with no new search, so it needn't be the lowest form at its coverage, and whether it would form wasn't calculated. Every cell was relaxed as a bicrystal with guests at one of its two boundaries, whose grains could part and slide, and then between perfect crystals as the clean one was. The guests are an ordered array, and not a random one. The dilute guest had no moment over 0.1 μB, so no cell has spin.", "tests": "On 15 ordered grain boundaries in 11 conductors, 25 Å of each crystal in the slab changed the resistance by at most 0.5%. Relaxing a region about 10 Å thicker around each of those boundaries changed its resistance by at most 2%. As a second code, SIESTA with TBtrans repeated 200 of our smaller ordered boundaries in PBEsol, on the same structures and by the same formula. Of those, 95 had a guest, and 183 were drawn at random. It gave no result on 2 more. Our DFT code's whole resistance differed from SIESTA's by a median 1.3%, and by at most 20%. In seven null tests, in which the guest was the host's own atom in a shaken supercell, the resistance came within 1.5% of the clean boundary's, and our margin for a real change is twice that. Without the refined run, what the guests add in the main method moved by a median 0.2% of the clean boundary's resistance, and by at most 3%, in 51 cells of 19 cases. A null test at copper's coherent twin was then 3.6% off, so without that run the margin is 7% at a boundary that reflects under a tenth.", "lab_check": "We found no usable measurement of what a known amount of an impurity adds to a boundary's resistance. On elemental metals' clean boundaries this method missed its lab check, as in earlier studies, since real polycrystals resisted up to several times as much.", "the_dilute_site": {"about": "In r²SCAN, PBEsol and RPBE, on r²SCAN's structures, scaled to each method's lattice, at a fixed length and at 0 K. A negative energy favours the boundary over the guest's lowest site in the bulk. In 20 tests, twice the area moved such an energy by about 0.04 eV on average (3 to 6% of the mean size), and by 0.2 eV at most. The lab check above isn't of these energies.", "sort": "in place of Mo", "distance_from_the_boundary's_plane_A": 0.01, "segregation_energy_eV": {"r²SCAN": -0.64, "PBEsol": -0.5, "RPBE": -0.57}}, "by_coverage": [{"guests_per_nm2": 1.45, "guests'_spacing_along_their_rows_and_between_those_A": [8.9, 7.7], "doubts": ["Some of these results are doubtful; see the notes after them."], "results": {"r²SCAN": {"specific_resistance_fOhm_m2": 0.809, "conductance_per_fOhm_m2": 0.6116, "perfect_crystal's_ballistic_conductance_per_fOhm_m2": 1.21, "percent_of_channels_reflected": 49.5, "program's_estimate_of_the_k_sum's_error_in_the_conductance_percent": 0.9}, "PBEsol": {"specific_resistance_fOhm_m2": 0.798, "conductance_per_fOhm_m2": 0.6264, "perfect_crystal's_ballistic_conductance_per_fOhm_m2": 1.25, "percent_of_channels_reflected": 50.0, "program's_estimate_of_the_k_sum's_error_in_the_conductance_percent": 0.7}, "LAK": {"specific_resistance_fOhm_m2": 0.834, "conductance_per_fOhm_m2": 0.5898, "perfect_crystal's_ballistic_conductance_per_fOhm_m2": 1.16, "percent_of_channels_reflected": 49.2, "program's_estimate_of_the_k_sum's_error_in_the_conductance_percent": 0.9}}, "clean_boundary's_specific_resistance_fOhm_m2": {"r²SCAN": 0.787, "PBEsol": 0.772, "LAK": 0.807}, "added_resistance_fOhm_m2": {"r²SCAN": 0.023, "PBEsol": 0.026, "LAK": 0.027}, "added_as_percent_of_the_clean": {"r²SCAN": 3, "PBEsol": 3, "LAK": 3}, "agreement": "The change is within our margin of 3% in some of the methods.", "in_r²SCAN": {"guest's_neighbours_within_1.25_times_its_shortest_bonds_A": {"Mo": [2.88, 2.88, 2.91, 2.91, 2.91, 2.91, 2.92, 2.92, 3.21, 3.21, 3.21, 3.21, 3.22, 3.22]}, "widening_over_the_clean_boundary_A": 0.06, "grains'_slide_from_the_start_A": 0.27, "largest_change_in_a_distance_under_3.5_A_from_the_start_A": 0.13, "guest's_Bader_charge_e": 1.55}, "notes_on_the_results": {"doubts": ["In r²SCAN and PBEsol and LAK this cell or the clean one lacks the second, refined self-consistent run, so their difference is less sure."]}}, {"guests_per_nm2": 2.91, "guests'_spacing_along_their_rows_and_between_those_A": [4.5, 7.7], "doubts": ["Some of these results are doubtful; see the notes after them."], "results": {"r²SCAN": {"specific_resistance_fOhm_m2": 0.921, "conductance_per_fOhm_m2": 0.5721, "perfect_crystal's_ballistic_conductance_per_fOhm_m2": 1.21, "percent_of_channels_reflected": 52.7, "program's_estimate_of_the_k_sum's_error_in_the_conductance_percent": 0.8}, "PBEsol": {"specific_resistance_fOhm_m2": 0.869, "conductance_per_fOhm_m2": 0.5993, "perfect_crystal's_ballistic_conductance_per_fOhm_m2": 1.25, "percent_of_channels_reflected": 52.1, "program's_estimate_of_the_k_sum's_error_in_the_conductance_percent": 0.7}, "LAK": {"specific_resistance_fOhm_m2": 1.01, "conductance_per_fOhm_m2": 0.5344, "perfect_crystal's_ballistic_conductance_per_fOhm_m2": 1.16, "percent_of_channels_reflected": 54.0, "program's_estimate_of_the_k_sum's_error_in_the_conductance_percent": 0.9}}, "clean_boundary's_specific_resistance_fOhm_m2": {"r²SCAN": 0.787, "PBEsol": 0.772, "LAK": 0.807}, "added_resistance_fOhm_m2": {"r²SCAN": 0.135, "PBEsol": 0.097, "LAK": 0.204}, "added_as_percent_of_the_clean": {"r²SCAN": 17, "PBEsol": 13, "LAK": 25}, "agreement": "All 3 methods with a value have it raise the resistance, by 13% to 25%.", "in_r²SCAN": {"guest's_neighbours_within_1.25_times_its_shortest_bonds_A": {"Mo": [2.89, 2.9, 2.9, 2.9, 2.9, 2.9, 2.9, 2.9, 3.2, 3.2, 3.2, 3.2, 3.22, 3.23]}, "widening_over_the_clean_boundary_A": 0.07, "grains'_slide_from_the_start_A": 0.29, "largest_change_in_a_distance_under_3.5_A_from_the_start_A": 0.15, "guest's_Bader_charge_e": 1.55}, "notes_on_the_results": {"doubts": ["The methods differ by more than twofold on what the guest adds, so its size is unsettled.", "In r²SCAN and PBEsol and LAK this cell or the clean one lacks the second, refined self-consistent run, so their difference is less sure."]}}, {"guests_per_nm2": 5.82, "guests'_spacing_along_their_rows_and_between_those_A": [4.5, 3.9], "doubts": ["Some of these results are doubtful; see the notes after them."], "results": {"r²SCAN": {"specific_resistance_fOhm_m2": 1.61, "conductance_per_fOhm_m2": 0.4105, "perfect_crystal's_ballistic_conductance_per_fOhm_m2": 1.21, "percent_of_channels_reflected": 66.1, "program's_estimate_of_the_k_sum's_error_in_the_conductance_percent": 0.7}, "PBEsol": {"specific_resistance_fOhm_m2": 1.52, "conductance_per_fOhm_m2": 0.4305, "perfect_crystal's_ballistic_conductance_per_fOhm_m2": 1.25, "percent_of_channels_reflected": 65.6, "program's_estimate_of_the_k_sum's_error_in_the_conductance_percent": 0.7}, "LAK": {"specific_resistance_fOhm_m2": 1.74, "conductance_per_fOhm_m2": 0.3838, "perfect_crystal's_ballistic_conductance_per_fOhm_m2": 1.16, "percent_of_channels_reflected": 66.9, "program's_estimate_of_the_k_sum's_error_in_the_conductance_percent": 0.7}}, "clean_boundary's_specific_resistance_fOhm_m2": {"r²SCAN": 0.787, "PBEsol": 0.772, "LAK": 0.807}, "added_resistance_fOhm_m2": {"r²SCAN": 0.825, "PBEsol": 0.75, "LAK": 0.937}, "added_as_percent_of_the_clean": {"r²SCAN": 105, "PBEsol": 97, "LAK": 116}, "agreement": "All 3 methods with a value have it raise the resistance, by 97% to 116%.", "in_r²SCAN": {"guest's_neighbours_within_1.25_times_its_shortest_bonds_A": {"Mo": [2.87, 2.87, 2.87, 2.87, 2.87, 2.87, 2.92, 2.92, 3.19, 3.19, 3.2, 3.2, 3.2, 3.2]}, "widening_over_the_clean_boundary_A": 0.07, "grains'_slide_from_the_start_A": 0.3, "largest_change_in_a_distance_under_3.5_A_from_the_start_A": 0.14, "guest's_Bader_charge_e": 1.55}, "notes_on_the_results": {"doubts": ["In r²SCAN and PBEsol and LAK this cell or the clean one lacks the second, refined self-consistent run, so their difference is less sure."]}}], "the_boundary": {"about": "In r²SCAN, for the clean boundary in the periodic bicrystal. A bond joins atoms within 3.8 Å. An atom is disturbed if its neighbours lie, as a root mean square, over a tenth of the shortest bond from their places in either grain.", "lattice_constants_A": [3.151, 3.151, 3.151], "energy_J_m2": 2.026, "excess_volume_A3_per_A2": 0.26, "repeat's_area_A2": 17.2, "the_boundary's_plane_is": "no mirror or glide plane", "disturbed_atoms_per_nm2": 29.1, "net_bonds_missing_per_nm2": 23.3, "shortest_distances_A": {"bicrystal": {"Mo–Mo": 2.44}, "bulk": {"Mo–Mo": 2.73}}}, "structure_at_5.82_guests_per_nm2": {"guest's_place_among_the_atoms_between_counted_from_0": 10, "repeat_in_the_plane_A": [[4.4559, 0.0, 0.0], [2.2279, 3.8589, 0.0]], "lower_crystal": {"fills_the_heights_below_A": 4.239, "vectors_A": [[2.2279, -3.8589, 0.0], [4.4559, 0.0, 0.0], [2.2279, -1.2863, 0.9096]], "atoms_A": [["Mo", 1.111, 0.652, 6.513]]}, "atoms_between_A": [["Mo", 5.567, 3.225, 4.702], ["Mo", 3.34, 1.939, 5.596], ["Mo", 1.112, 0.652, 6.514], ["Mo", 5.568, 3.225, 7.418], ["Mo", 3.341, 1.939, 8.33], ["Mo", 1.113, 0.653, 9.249], ["Mo", 5.569, 3.225, 10.15], ["Mo", 3.341, 1.939, 11.029], ["Mo", 1.113, 0.652, 12.054], ["Mo", 5.569, 3.225, 12.671], ["Mg", 3.341, 1.938, 13.949], ["Mo", 5.569, 3.224, 15.228], ["Mo", 1.113, 0.651, 15.845], ["Mo", 3.341, 1.938, 16.87], ["Mo", 5.568, 3.224, 17.749], ["Mo", 1.112, 0.652, 18.65], ["Mo", 3.34, 1.938, 19.569], ["Mo", 5.568, 3.225, 20.481], ["Mo", 1.112, 0.653, 21.385], ["Mo", 3.34, 1.939, 22.303], ["Mo", 5.568, 3.226, 23.196]], "upper_crystal": {"fills_the_heights_above_A": 23.66, "vectors_A": [[-2.2279, 3.8589, 0.0], [-4.4559, 0.0, 0.0], [-2.2279, 1.2863, 0.9096]], "atoms_A": [["Mo", 5.568, 3.226, 20.477]]}}, "run_times": ["r²SCAN relaxation between two leads, in our DFT code, 2 runs (37 atoms): 53 to 110 s each on 16 vCPUs (AMD EPYC).", "r²SCAN relaxation of a bicrystal and its third vector, in our DFT code (120 atoms): 1,433 s on 32 vCPUs (Intel Xeon).", "r²SCAN relaxation of a bicrystal and its third vector, in our DFT code (120 atoms): 15 s on one H200.", "r²SCAN relaxation between two leads, in our DFT code (148 atoms): 20 s on one H100.", "r²SCAN transmission in our DFT code, 2 runs (106 to 212 atoms): 131 to 376 s each on one H100.", "PBEsol transmission in our DFT code, 2 runs (106 to 212 atoms): 135 to 396 s each on one H100.", "LAK transmission in our DFT code, 2 runs (106 to 212 atoms): 148 to 446 s each on one H100.", "r²SCAN transmission in our DFT code, 2 runs (53 atoms): 721 to 2,626 s each on 16 vCPUs (AMD EPYC, Intel Xeon).", "PBEsol transmission in our DFT code, 2 runs (53 atoms): 603 to 735 s each on 16 vCPUs (AMD EPYC).", "LAK transmission in our DFT code, 2 runs (53 atoms): 1,828 to 2,996 s each on 16 vCPUs (AMD EPYC, Intel Xeon).", "r²SCAN relaxation of a bicrystal and its third vector, in our DFT code, 4 runs (30 to 60 atoms): 35 to 198 s each on 16 vCPUs (AMD EPYC).", "r²SCAN relaxation between two leads, in our DFT code (74 atoms): 298 s on 32 vCPUs (Intel Xeon)."]}